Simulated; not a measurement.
{"formula": "CaAg10Ga2", "space_group": "Fmmm", "property": "relaxed structure and formation energy", "method": {"name": "r²SCAN", "program": "dft", "known_error": "On alloys and other crystals with few anions or none in our tests, it missed measured formation enthalpies by 0.05 eV per atom and volumes by 1.5% on average. Its competing phases and elements may have used any of our builds. Put on one zero, their energies agreed within 0.13 meV per atom in nine of ten, but about one magnetic run in fifty ended in another state."}, "notes": ["A learned potential took the relaxation's first steps, and DFT finished it. No distortion of lower symmetry was looked for, except any that an order of spins or orbitals brings, so the crystal may be unstable against one.", "The hull is built from a list of measured and predicted phases of these elements, in the same method. Most of those were relaxed by a learned potential and then loosely by DFT, which in a few left the potential's cell as it was.", "In our tests the cohesive energies of 22 transition metals missed by 0.4 eV per atom on average, and a compound carries its elements' errors in proportion.", "The states at the Fermi level are averaged over about 0.1 eV.", "A label such as Ag1 counts that element's sites, in the structure's order.", "The formation energy is relative to fcc Ca, fcc Ag and α-Ga.", "Our list of phases has no other structure of this formula, so none was compared."], "structure": {"cell": {"a": 5.345, "b": 13.37, "c": 13.417}, "sites": [["Ca", "4a", 0, 0, 0], ["Ag", "8e", 0.25, 0.25, 0], ["Ag", "16m", 0, 0.1065, 0.3892], ["Ag", "16m", 0, 0.1739, 0.177], ["Ga", "8d", 0.25, 0, 0.25]], "relaxed_in": "r²SCAN", "before_relaxation": {"source": "a calculated one from the Alexandria database", "space_group": "Fmmm", "cell": {"a": 5.387, "b": 13.449, "c": 13.662}, "sites": [["Ca", "4a", 0, 0, 0], ["Ag", "8e", 0.25, 0.25, 0], ["Ag", "16m", 0, 0.106, 0.3894], ["Ag", "16m", 0, 0.1734, 0.1768], ["Ga", "8d", 0.25, 0, 0.25]]}}, "values": {"formation_energy_eV_per_atom": -0.085, "energy_above_hull_meV_per_atom": 54, "cohesive_energy_eV_per_atom": 2.89, "band_gap_eV": 0.0, "states_at_fermi_level_per_eV_per_atom": 0.29, "unenhanced_sommerfeld_coefficient_mJ_per_K2_per_mol_of_atoms": 0.67, "density_g_per_cm3": 8.72, "volume_Å3_per_atom": 18.44, "magnetic_order": "none", "dimensions_of_bonding": 3, "is_polar": false, "nearest_neighbours_Å": {"Ag–Ag": 2.67, "Ga–Ga": 2.67, "Ag–Ga": 2.7, "Ca–Ag": 3.32}, "neighbours": {"Ca": "16 Ag (4 at 3.32, 8 at 3.37 and 4 at 3.60 Å) and 4 Ga at 3.61 Å", "Ag1": "10 Ag (2 at 2.67, 4 at 2.77 and 4 at 2.91 Å) and 2 Ca at 3.60 Å [icosahedron]", "Ag2": "2 Ga at 2.70 Å, 8 Ag at 2.77 to 3.07 Å and 2 Ca at 3.37 Å [distorted icosahedron]", "Ag3": "11 Ag at 2.83 to 3.36 Å, 2 Ga at 2.85 Å and 1 Ca at 3.32 Å", "Ga": "2 Ga at 2.67 Å, 8 Ag (4 at 2.70 and 4 at 2.85 Å) and 2 Ca at 3.61 Å [icosahedron]"}, "lowest_mixture_of_other_formulas": [{"formula": "Ag", "share_of_atoms": 0.769}, {"formula": "CaGa2", "space_group": "P6_3/mmc", "share_of_atoms": 0.231, "formation_energy_eV_per_atom": -0.601, "structure_is_from": "the Materials Project"}], "energy_above_that_mixture_meV_per_atom": 54}, "notes_on_the_results": {"notes": ["No lower state came from starting with parallel spins."]}, "run_times": {"relaxation_and_ground_state": ["The learned potential PET-MAD, first guess at the structure, which DFT may not use (13 atoms): 13 s on 4 vCPUs (Intel Xeon).", "r²SCAN single point, 2 runs (13 atoms): 15 s (45 k-points, spin-polarised) and 35 s (160 k-points, light settings) on 4 vCPUs (Intel Xeon).", "r²SCAN single point, 3 runs (13 atoms): from 19 s (160 k-points, spin-polarised, light settings) to 21 s (360 k-points) on 16 vCPUs (Intel Xeon), summing to 60 s.", "r²SCAN relaxation, 2 runs (13 atoms): 16 s (160 k-points, 5 steps) and 33 s (360 k-points, 4 steps) on 16 vCPUs (Intel Xeon).", "r²SCAN single point with band energies (13 atoms, 180 k-points, bands at 160 k-points): 20 s on 16 vCPUs (AMD EPYC).", "Together these used 39 vCPU-minutes."]}}